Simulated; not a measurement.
{"formula": "LuSi", "space_group": "Cmcm", "property": "relaxed structure and ground state", "method": {"name": "optB88-vdW", "program": "VASP 6.6.1", "in_general": "The crystal is relaxed with density functional theory in VASP, a plane-wave PAW code, using optB88-vdW, a nonlocal van der Waals functional, with spin. DFT starts from a learned potential's guess (PET-MAD or PET-OMat) where that lies near the starting structure, and from the starting structure too where the guess goes far. A few collinear magnetic orders are tried wherever a moment survives, and the relaxation keeps the starting symmetry unless such an order lowers it. All this is at 0 K, for perfectly ordered crystals, without zero-point energy, spin–orbit coupling or a Hubbard U. VASP gives the energies, forces and stresses, and our own optimiser moves the atoms and the cell, with the stress corrected for the finite cutoff."}, "values": {"volume_Å3_per_atom": 20.0, "density_g_per_cm3": 8.43, "formation_energy_eV_per_atom": -0.758, "band_gap_eV": 0.0, "magnetic_order": "none"}, "structure": {"cell": {"a": 4.149, "b": 10.261, "c": 3.759}, "sites": [["Lu", "4c", 0, 0.1406, 0.25], ["Si", "4c", 0, 0.4198, 0.25]], "relaxed_in": "optB88-vdW", "starting_structure": "a calculated one from the Materials Project", "before_relaxation": {"space_group": "Cmcm", "cell": {"a": 4.155, "b": 10.261, "c": 3.744}, "sites": [["Lu", "4c", 0, 0.1407, 0.25], ["Si", "4c", 0, 0.4216, 0.25]]}}, "notes_on_the_results": {"notes": ["Relaxed LuSi: space group Cmcm, 4 atoms in the primitive cell, 20.00 Å³ per atom, 8.43 g/cm³", "Neighbours: Lu has 7 Si (5 at 2.87 and 2 at 3.07 Å) and 6 Lu (2 at 3.44 and 4 at 3.59 Å). Si has 2 Si at 2.50 Å (98° apart) and 7 Lu (5 at 2.87 and 2 at 3.07 Å).", "Formation energy: −0.758 eV per atom, from hcp Lu (space group P6_3/mmc) and Si (space group Fd-3m).", "Magnetism: no moments. No lower state came from starting with parallel spins.", "Band gap (optB88-vdW): none, so it is a metal. The density of states at the Fermi level, averaged over about 0.1 eV, is 0.46 per eV per atom."]}, "run_times": {"this_calculation": ["VASP, optB88-vdW single point, 3 runs (4 atoms, light settings): from 23 s (75 k-points, spin-polarised) to 50 s (270 k-points, spin-polarised) on 16 vCPUs (AMD EPYC), summing to 1.8 min.", "The learned potential PET-OMat, finite-difference Hessian to precondition DFT's relaxation, 2 runs (4 atoms): 11 to 13 s each on 4 vCPUs (AMD EPYC).", "VASP, optB88-vdW relaxation, 2 runs (4 atoms): 93 s (240 k-points, 4 steps) and 3.5 min (1,408 k-points, 3 steps) on 16 vCPUs (AMD EPYC).", "VASP, optB88-vdW single point with band energies (4 atoms, 576 k-points, bands at 250 k-points): 62 s on 16 vCPUs (AMD EPYC).", "Together these used 2.1 vCPU-hours."]}}